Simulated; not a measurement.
{"formula": "Ba6Ru3O12Cl2", "space_group": "P-3m1", "property": "electric field gradients and quadrupole couplings", "method": {"name": "r²SCAN", "program": "dft", "known_error": "In our tests on 74 crystals, none a known magnet or with a U, 83 quadrupole couplings lay typically 10% from the measured ones, but small ones can be far off, and in four salts with nearly degenerate d orbitals Fe's Mössbauer splittings were mostly 1.6 to 3 times too large."}, "notes": ["The gradients are for atoms at rest. Vzz is the tensor's principal value of largest size. A coupling is the size of eQVzz/h, for the isotope's tabulated quadrupole moment Q (Stone, IAEA, INDC(NDS)-0833, 2021). A site's number counts its element's sites in the structure's order.", "The remaining notes are on the crystal's structure and ground state.", "r²SCAN can choose the wrong magnetic order, or give one to a crystal that really has none."], "caution": "The crystal's structure or ground state is in some doubt; see the notes after the results.", "structure": {"cell": {"a": 5.855, "c": 14.92}, "sites": [["Ba", "2d", "1/3", "2/3", 0.0781], ["Ba", "2d", "1/3", "2/3", 0.3612], ["Ba", "2d", "1/3", "2/3", 0.7874], ["Ru", "1a", 0, 0, 0], ["Ru", "2c", 0, 0, 0.1751], ["O", "6i", 0.1551, 0.8449, 0.9191], ["O", "6i", 0.1599, 0.8401, 0.238], ["Cl", "2d", "1/3", "2/3", 0.577]], "relaxed_in": "r²SCAN", "starting_structure": "a measured one from the Crystallography Open Database"}, "values": {"sites": {"Ba1": {"Vzz_1e21_V_per_m2": 1.88, "asymmetry": 0.04, "isotope": "137Ba", "quadrupole_coupling_size_MHz": 10.7, "highest_NQR_line_MHz": 5.36}, "Ba2": {"Vzz_1e21_V_per_m2": -15.0, "asymmetry": 0.0, "isotope": "137Ba", "quadrupole_coupling_size_MHz": 85.8, "highest_NQR_line_MHz": 42.9}, "Ba3": {"Vzz_1e21_V_per_m2": -0.61, "asymmetry": 0.08, "isotope": "137Ba", "quadrupole_coupling_size_MHz": 3.5, "highest_NQR_line_MHz": 1.75}, "Ru1": {"Vzz_1e21_V_per_m2": -13.6, "asymmetry": 0.03, "isotope": "101Ru", "quadrupole_coupling_size_MHz": 152, "highest_NQR_line_MHz": 45.5}, "Ru2": {"Vzz_1e21_V_per_m2": -5.73, "asymmetry": 0.03, "isotope": "101Ru", "quadrupole_coupling_size_MHz": 63.7, "highest_NQR_line_MHz": 19.1}, "O1": {"Vzz_1e21_V_per_m2": -4.61, "asymmetry": 0.49, "isotope": "17O", "quadrupole_coupling_size_MHz": 2.86, "highest_NQR_line_MHz": 0.822}, "O2": {"Vzz_1e21_V_per_m2": 6.61, "asymmetry": 0.35, "isotope": "17O", "quadrupole_coupling_size_MHz": 4.09, "highest_NQR_line_MHz": 1.2}, "Cl": {"Vzz_1e21_V_per_m2": -0.41, "asymmetry": 0.0, "Vzz_axis": "along c (towards a neighbouring Ba)", "isotope": "35Cl", "quadrupole_coupling_size_MHz": 0.813, "highest_NQR_line_MHz": 0.406}}}, "ground_state": {"method": "r²SCAN", "program": "dft", "energy_above_hull_meV_per_atom": 11, "magnetic_order": "antiferromagnetic"}, "notes_on_the_results": {"notes": ["By Löwdin's projections, Cl's p orbital along the axis of Vzz holds 1.83 electrons, and the two across it 1.86 each on average. These counts move charge from anions to cations, so they compare only between sites with like neighbours, and to about 0.03 electron. In our tests an imbalance of under 0.2 electron followed the gradient poorly.", "The gradients are those of the magnetic state, whose order, uneven filling of the orbitals or slight distortion can give a site a gradient or an asymmetry that the structure's symmetry forbids. Where it makes a site's atoms differ, the largest is given. Vzz runs from +0.93 to +1.88 at Ba1, from −15.0 to −14.3 at Ba2, from −0.61 to −0.40 at Ba3, from −5.73 to −2.47 at Ru2, from −4.61 to −4.34 at O1 and from +6.34 to +6.61 at O2. An NQR line leaves out the hyperfine field of that order, which would split it.", "The remaining notes are on the crystal's structure and ground state.", "In its magnetic order, a distortion shifts atoms by up to 0.04 Å, which is averaged out in the structure that is given.", "Without a U, the gap in r²SCAN of a compound with moments on an open d shell can be several times too narrow.", "The ground state leaves out spin–orbit coupling, which is strong on Ru, and can change or remove the moments, and with them the order and any gap."]}, "run_times": {"this_property": ["r²SCAN single point with electric field gradients (46 atoms, 96 k-points, spin-polarised): 5.2 min on 16 vCPUs (AMD EPYC).", "r²SCAN single point (46 atoms, 96 k-points, spin-polarised): 6.7 min on 16 vCPUs (AMD EPYC).", "Together these used 3.2 vCPU-hours."]}}